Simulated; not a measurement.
{"formula": "BaNi4O8", "space_group": "R-3m", "property": "core-level shift in X-ray photoemission", "of": {"line": "Ba 3d", "reference": "barium, in space group 229"}, "method": {"name": "r²SCAN without a U or spin–orbit coupling, with a core electron taken out of one atom in a supercell of 78 atoms, and the valence electrons relaxed (ΔSCF). Our own script subtracts the reference crystal's result", "program": "VASP 6.6.1, with our DFT code and pydefect 0.10.1 for a charged supercell's images", "known_error": "Our only tests on magnets were ten lines of Fe, Co, Ni, NiO, Co₃Sn₂S₂, CuBi₂O₄ and VN (to which r²SCAN gives moments), of which divalent Cu's lay 1.5 eV below the measured one, and the others from 0.7 below to 0.4 above, while in ionic oxides without moments most lines were about 1 eV too high."}, "notes": ["The hole leaves the supercell charged. The screening part includes a correction of +0.33 eV for its periodic images, with the electrons' permittivity of 3.4 to 8.0 that our DFT code gives in PBEsol+U.", "Counted from the valence band's top, as the known error's measurements of such crystals are too, a shift tells as much of that top as of the atom's charge. Counted from the Fermi level, as most spectra are, the line would lie higher by up to that top's real distance from the conduction band. The top is r²SCAN's, whose error differs between kinds of state, so a small shift between two crystals with unlike tops may be the functional's.", "A positive shift is a higher binding energy than the reference's. The initial-state part is from the level's depth in the ground state, and the screening part is positive where the hole is screened less well than in the reference. Satellites, vibrations and surfaces are left out.", "The level's depth is from the crystal's own cell, and the screening part from two runs of the supercell with the same settings, with the hole and without. There the hole's atom is a species of its own, and the others may have softer PAW files.", "The reference was calculated at its measured structure.", "The remaining notes are on the crystal's structure and ground state.", "In our tests on oxides of divalent Mn or Ni, the gap in r²SCAN with a U was mostly too narrow, by up to 1.8 eV.", "r²SCAN+U can choose the wrong magnetic order, or give one to a crystal that really has none."], "structure": {"cell": {"a": 5.674, "c": 19.099}, "sites": [["Ba", "3a", 0, 0, 0], ["Ni", "3b", 0, 0, 0.5], ["Ni", "9d", 0.5, 0, 0.5], ["O", "6c", 0, 0, 0.2168], ["O", "18h", 0.1565, 0.8435, 0.1151]], "relaxed_in": "r²SCAN+U (U = 2.4 eV on Ni)", "starting_structure": "a calculated one from the Materials Project"}, "values": {"binding_energy_from_the_valence_band_top_eV": 779.52, "binding_energy_shift_eV": -0.98, "initial_state_part_eV": -2.84, "screening_part_eV": 1.86, "counted_from": "the valence band's top", "reference_counted_from": "the Fermi level"}, "ground_state": {"method": "r²SCAN+U", "program": "our DFT code", "energy_above_hull_meV_per_atom": 48, "magnetic_order": "antiferromagnetic"}, "notes_on_the_results": {"notes": ["The spins were started in the crystal's antiferromagnetic order, but without its U. The reference, barium, is calculated with no moments allowed, so any shift includes what the moments themselves do."]}, "run_times": {"this_property": ["Our DFT code, PBEsol+U DFPT permittivity and Born charges with their ground state (26 atoms, 98 k-points, 128-point k-mesh for the field's response in a reduced basis, spin-polarised): 11 min on 32 vCPUs (AMD EPYC).", "pydefect, image-charge correction: 1 s on 4 vCPUs (Intel Xeon).", "Its runs, timed or not, include those on its reference."]}}